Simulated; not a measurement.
{"formula": "HgGa4P4Se", "space_group": "R3m", "property": "surface energy and band edges", "of": {"face": "(1 0 -1 1)", "terminations": ["half a plane of P, with Ga at 0.16 Å and Se at 0.69 Å beneath it as cut", "half a plane of P, with Hg at 0.53 Å beneath it as cut"]}, "method": {"name": "r²SCAN on a slab", "program": "dft"}, "notes": ["The cut leaves half of one plane on each side, and a face that ends in a whole plane can have very different values.", "The cut breaks 7.8 Ga–P (2.36 to 2.38 Å) and 3.1 Hg–Se (2.68 Å) bonds per nm², for the two new faces together.", "The slab's two sides differ, so its energy and stress are their means, and any pair of numbers is in the order of the terminations.", "The slab is bare and stoichiometric. A learned potential (PET-OMat) chose its cut.", "The values leave out spin–orbit coupling.", "The remaining notes are on the crystal's structure and ground state.", "With spin–orbit coupling a gap in r²SCAN is usually too narrow, so it needn't be nearer the real one than the gap without."], "caution": "Some of these results are doubtful; see the notes after them.", "values": {"mean_surface_energy_J_per_m2": null, "ionisation_energy_eV": null, "electron_affinity_eV": null}, "structure": {"cell": {"a": 3.904, "c": 49.27}, "sites": [["Hg", "3a", 0, 0, 0], ["Ga", "3a", 0, 0, 0.1919], ["Ga", "3a", 0, 0, 0.398], ["Ga", "3a", 0, 0, 0.5885], ["Ga", "3a", 0, 0, 0.795], ["P", "3a", 0, 0, 0.0494], ["P", "3a", 0, 0, 0.2399], ["P", "3a", 0, 0, 0.4461], ["P", "3a", 0, 0, 0.843], ["Se", "3a", 0, 0, 0.6374]], "relaxed_in": "r²SCAN", "starting_structure": "a calculated one, made by putting other elements into a structure from the Materials Project or the Crystallography Open Database and relaxing it with the learned potential PET-OMat", "slab": {"atoms": 120, "thickness_A": 20.2, "surface_cell": {"a": 7.81, "b": 16.58, "gamma": 96.8}}}, "ground_state": {"method": "r²SCAN", "program": "dft", "energy_above_hull_meV_per_atom": 29, "magnetic_order": "none"}, "notes_on_the_results": {"notes": ["As cut, the slab has an electric field inside, from a polar cut or from charge that passes between its sides, and it wasn't relaxed. Another termination of this face needn't have one. Such a field tilts a slab's levels, and makes its energy depend on its thickness. So its figures are unreliable, and none is given as a value.", "The remaining notes are on the crystal's structure and ground state.", "Without spin–orbit coupling, a narrow gap in r²SCAN of a compound of Sb, Te, Hg or Tl can be too wide as well as too narrow."], "on_the_method": {"known_error": "None applies, since it gives no value."}}, "run_times": {"this_property": ["The learned potential PET-OMat, first guess at the structure, which DFT may not use (10 atoms): 12 s on 4 vCPUs (AMD EPYC).", "The learned potential PET-OMat, screening and relaxations of candidate slabs, 4 runs (at most 128 atoms): from 25 s (1 face) to 6.0 min (15 faces) on 16 vCPUs (AMD EPYC), summing to 11 min.", "r²SCAN relaxation in a fixed cell, 5 runs (cell with vacuum): from 36 s (20 atoms, 15 k-points, 10 steps) to 3.5 min (40 atoms, 60 k-points, 7 steps) on 16 vCPUs (AMD EPYC), summing to 6.8 min.", "r²SCAN single point, 17 runs: from 34 s (40 atoms, 18 k-points, cell with vacuum) to 11 min (120 atoms, 28 k-points, cell with vacuum) on 16 vCPUs (AMD EPYC), summing to 58 min.", "r²SCAN single point, 6 runs: from 20 s (10 atoms, 78 k-points) to 46 s (20 atoms, 48 k-points) on 4 vCPUs (AMD EPYC), summing to 3.5 min.", "r²SCAN single point with band energies (90 atoms, 6 k-points, bands at 17 k-points, cell with vacuum): 3.8 min on 16 vCPUs (AMD EPYC).", "r²SCAN single point with band energies, 2 runs (10 atoms, bands at 1 k-point): 9 s (49 k-points) and 11 s (100 k-points) on 4 vCPUs (AMD EPYC).", "HSE06 single point with band energies (10 atoms, 100 k-points, bands at 2 k-points): 48 s on 16 vCPUs (AMD EPYC).", "HSE06 single point, 2 runs (cell with vacuum): 6.7 min (20 atoms, 18 k-points) and 25 min (60 atoms, 2 k-points) on 16 vCPUs (AMD EPYC).", "Together these used 30 vCPU-hours.", "These runs were for 6 cuts of its faces together."]}}